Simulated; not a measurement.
{"material": "amorphous Hf₇₆Ti₂₄ oxide", "family": "amorphous high-κ oxides", "design": {"base": "Hf", "second": "Ti", "second_percent": 24, "third": null, "third_percent": 0, "fourth": null, "fourth_percent": 0, "nitrogen": 0}, "nominal_atomic_percent": {"Hf": 25.33, "O": 66.67, "Ti": 8.0}, "method": "One cell of this glass, which learned potentials quenched from the melt and DFT then relaxed. One cell's values scatter about the glass's. Springs kept the hot anions from pairing. So fast a quench leaves more disorder than a real glass has, and the composition may really crystallise or unmix. VASP then calculated the cells in r²SCAN+rVV10 at one k-point, without spin. A cell counts as relaxed if no force is over 0.15 eV/Å. A learned potential proposes how the ions follow a strain or a field, and directions in which it slides are pinned. That can leave one cell's modulus a fifth too high. The moduli are Voigt's averages, an upper bound. Neighbours are counted within 1.32 times the cation's usual distance to its three nearest anions, and their means are over the cations. The mean bond length averages each kind of bond's median. The formation energy is from the elements' crystals and molecules, whose runs had their own cutoff and k-meshes, with no correction. The electrons' responses are plain r²SCAN's. The spectrum is of independent electrons on a finer mesh, with the empty bands raised by HSE06's shift. Tauc's line is fitted where α is 30,000 to 200,000 per cm, and no gap is given where it ends well below the cells' lowest transitions. The index is at 633 nm, from ε∞ in a finite field, with that spectrum's dispersion.", "check_against_measurements": {"summary": "Against measurements on dense films and bulk glasses of oxides and oxynitrides, this method's mean error, and its root-mean-square error in a change, were: density 1% low and 5% (45 cases); Young's modulus 18% low and 21% (29 cases); index 1% high and 3% (34 cases); dielectric constant κ 3% low and 37% (76 cases); Tauc gap 13% low and 23% (31 cases, and 1 with no value). Over amorphous materials of all sorts, they were 1% high and 2% for 50 bond lengths, and 1% high and 13% for 53 coordination numbers. No formation energy or thermal conductivity was compared.", "properties": {"density": {"bar": "met", "least_change_taken_as_resolved": "12%"}, "Young's modulus": {"bar": "missed, with an error in a change of 21% (23% among films), against a bar of 11% and 64% for predicting no change", "least_change_taken_as_resolved": "26%"}, "refractive index": {"bar": "missed, with an error in a change of 4.1% among films, against a bar of 3.5% and 19% for predicting no change", "least_change_taken_as_resolved": "7%"}, "dielectric constant κ": {"bar": "missed, with an error in a change of 37% (45% among films), against a bar of 15% and 90% for predicting no change", "least_change_taken_as_resolved": "57%"}, "Tauc gap": {"bar": "missed, with an error in a change of 23%, against a bar of 9% and 39% for predicting no change", "least_change_taken_as_resolved": "26%"}, "mean bond length": {"bar": "missed, with an error in a change of 2.7% among films, against a bar of 2% and 22% for predicting no change", "least_change_taken_as_resolved": "4%"}, "mean coordination number": {"bar": "missed, with an error in a change of 13% (15% among films), against a bar of 10% and 69% for predicting no change", "least_change_taken_as_resolved": "17%"}}}, "atoms_in_the_cell": {"Hf": 25, "O": 66, "Ti": 8}, "density_g_per_cm3": 8.098, "youngs_modulus_gpa": 136.742, "mean_coordination": 6.152, "mean_bond_length_angstrom": 2.07, "formation_energy_ev_per_atom": -3.615, "bulk_modulus_gpa": 122.052, "shear_modulus_gpa": 52.061, "failures": [], "structure_from_the_learned_potential": {"cubic_cell_side_angstrom": 10.678, "positions_angstrom": {"Hf": [[9.993, 5.944, 4.525], [2.796, 9.18, 7.219], [2.372, 1.777, 9.125], [6.85, 8.42, 1.252], [4.887, 5.7, 2.792], [2.631, 1.269, 5.786], [4.753, 2.873, 0.613], [6.658, 0.574, 2.842], [2.348, 5.311, 10.25], [10.359, 1.785, 3.369], [8.591, 3.254, 5.858], [4.612, 8.498, 4.513], [10.182, 5.242, 8.439], [5.259, 10.267, 9.862], [6.268, 1.176, 6.535], [1.755, 6.838, 2.82], [10.15, 3.181, 0.52], [10.184, 0.223, 10.221], [0.969, 9.528, 4.362], [10.112, 7.071, 0.515], [5.249, 7.167, 8.539], [5.228, 4.2, 5.822], [3.089, 0.077, 2.223], [1.745, 4.381, 6.266], [2.147, 8.809, 10.255]], "O": [[5.521, 7.701, 2.482], [4.282, 7.961, 6.557], [9.34, 3.574, 7.695], [2.058, 2.925, 4.763], [1.55, 0.732, 3.587], [3.521, 6.996, 3.81], [0.76, 7.589, 4.587], [9.304, 3.98, 3.982], [8.305, 5.365, 5.883], [6.444, 3.248, 10.173], [4.173, 4.108, 3.835], [8.57, 9.671, 9.607], [4.731, 10.37, 3.251], [4.246, 1.332, 10.058], [8.773, 1.841, 9.926], [0.189, 5.174, 10.571], [6.058, 0.111, 8.124], [0.627, 2.442, 9.802], [2.752, 5.189, 1.905], [1.082, 10.419, 6.186], [4.522, 2.03, 5.835], [6.858, 5.17, 2.471], [10.4, 6.532, 2.455], [0.675, 3.25, 2.251], [3.139, 0.443, 7.636], [3.282, 2.146, 2.0], [7.775, 9.452, 2.814], [3.916, 9.011, 8.919], [9.82, 10.341, 4.271], [6.032, 8.377, 10.096], [8.453, 3.735, 1.385], [3.109, 9.784, 5.15], [10.206, 1.186, 1.349], [1.478, 4.974, 8.399], [7.158, 7.789, 7.631], [5.912, 5.713, 7.133], [8.702, 7.508, 4.673], [6.497, 8.398, 5.153], [0.048, 5.525, 6.404], [6.395, 10.488, 0.924], [0.04, 8.976, 0.273], [1.374, 5.161, 4.143], [9.026, 9.432, 6.59], [6.378, 5.944, 9.721], [6.599, 3.11, 7.302], [8.593, 4.532, 9.742], [8.347, 1.673, 3.17], [5.816, 5.886, 4.7], [3.533, 4.927, 6.47], [1.648, 0.133, 10.191], [3.697, 9.681, 0.673], [9.645, 7.118, 8.975], [1.984, 9.001, 2.646], [3.599, 6.529, 9.462], [10.264, 2.034, 5.443], [10.482, 0.475, 8.23], [6.861, 0.148, 4.875], [6.07, 2.419, 2.194], [1.919, 2.556, 7.233], [3.128, 3.493, 10.11], [8.146, 6.942, 0.836], [1.698, 7.106, 0.658], [8.277, 1.385, 6.809], [6.84, 3.175, 4.781], [5.054, 4.847, 0.918], [1.455, 8.431, 8.425]], "Ti": [[7.019, 5.004, 0.322], [9.938, 0.442, 6.594], [6.993, 6.656, 5.938], [8.164, 9.245, 4.653], [8.661, 8.57, 8.24], [2.422, 3.675, 3.086], [7.852, 3.003, 8.925], [7.548, 3.531, 2.959]]}}, "structure_relaxed_by_dft": {"cubic_cell_side_angstrom": 10.656, "positions_angstrom": {"Hf": [[9.976, 5.93, 4.497], [2.781, 9.15, 7.193], [2.369, 1.767, 9.121], [6.857, 8.414, 1.237], [4.872, 5.704, 2.795], [2.622, 1.275, 5.783], [4.745, 2.892, 0.606], [6.62, 0.573, 2.829], [2.345, 5.3, 10.22], [10.332, 1.803, 3.37], [8.595, 3.244, 5.849], [4.609, 8.528, 4.472], [10.151, 5.225, 8.411], [5.245, 10.234, 9.851], [6.252, 1.166, 6.514], [1.752, 6.841, 2.807], [10.122, 3.189, 0.518], [10.165, 0.212, 10.235], [0.98, 9.523, 4.338], [10.091, 7.046, 0.502], [5.242, 7.165, 8.508], [5.225, 4.185, 5.817], [3.042, 0.108, 2.131], [1.739, 4.373, 6.257], [2.162, 8.771, 10.234]], "O": [[5.533, 7.694, 2.475], [4.299, 7.966, 6.52], [9.318, 3.543, 7.694], [2.044, 2.917, 4.746], [1.539, 0.733, 3.555], [3.517, 7.008, 3.8], [0.757, 7.581, 4.565], [9.307, 3.942, 3.971], [8.288, 5.34, 5.858], [6.426, 3.242, 10.159], [4.167, 4.093, 3.822], [8.529, 9.621, 9.657], [4.674, 10.382, 3.196], [4.218, 1.303, 10.095], [8.754, 1.827, 9.917], [0.194, 5.158, 10.544], [6.057, 0.112, 8.112], [0.624, 2.43, 9.788], [2.76, 5.193, 1.898], [1.083, 10.389, 6.179], [4.51, 2.037, 5.837], [6.842, 5.153, 2.471], [10.373, 6.513, 2.443], [0.669, 3.258, 2.233], [3.118, 0.436, 7.634], [3.256, 2.176, 1.983], [7.78, 9.439, 2.801], [3.914, 8.996, 8.876], [9.797, 10.328, 4.292], [6.024, 8.35, 10.069], [8.416, 3.712, 1.387], [3.101, 9.783, 5.137], [10.169, 1.187, 1.363], [1.479, 4.983, 8.372], [7.144, 7.787, 7.615], [5.91, 5.701, 7.121], [8.695, 7.495, 4.664], [6.493, 8.349, 5.11], [0.029, 5.503, 6.385], [6.383, 10.469, 0.923], [0.046, 8.95, 0.287], [1.372, 5.159, 4.132], [8.997, 9.409, 6.586], [6.374, 5.929, 9.68], [6.6, 3.088, 7.304], [8.59, 4.513, 9.743], [8.314, 1.664, 3.184], [5.816, 5.843, 4.685], [3.525, 4.938, 6.424], [1.666, 0.137, 10.261], [3.726, 9.592, 0.666], [9.609, 7.093, 8.966], [1.978, 8.99, 2.61], [3.596, 6.537, 9.454], [10.279, 2.027, 5.454], [10.46, 0.444, 8.245], [6.785, 0.112, 4.855], [6.04, 2.417, 2.194], [1.93, 2.563, 7.232], [3.144, 3.492, 10.047], [8.117, 6.9, 0.824], [1.68, 7.08, 0.649], [8.263, 1.352, 6.729], [6.826, 3.146, 4.787], [5.046, 4.864, 0.915], [1.434, 8.41, 8.414]], "Ti": [[7.02, 5.031, 0.334], [9.928, 0.432, 6.592], [6.978, 6.64, 5.915], [8.151, 9.229, 4.641], [8.639, 8.564, 8.246], [2.422, 3.681, 3.083], [7.827, 2.991, 8.923], [7.518, 3.513, 2.96]]}}, "run_times": ["melt and quench on the learned potential PET-MAD-S 1.6, 6 runs (99 to 102 atoms): 7,984 to 8,652 s each on 4 vCPUs (AMD EPYC).", "r²SCAN+rVV10 relaxation in VASP, 6 runs (99 to 102 atoms): 374 to 1,021 s each on 16 vCPUs (AMD EPYC, Intel Xeon).", "r²SCAN response to a field in VASP, 4 runs (99 to 102 atoms): 956 to 2,204 s each on 16 vCPUs (AMD EPYC, Intel Xeon).", "r²SCAN+rVV10 force constants in VASP, 4 runs (99 to 102 atoms): 740 to 1,747 s each on 16 vCPUs (AMD EPYC, Intel Xeon).", "r²SCAN+rVV10 elastic constants in VASP, 6 runs (99 to 102 atoms): 1,173 to 2,458 s each on 16 vCPUs (AMD EPYC, Intel Xeon).", "HSE06 levels in VASP, 4 runs (99 to 102 atoms): 217 to 333 s each on 16 vCPUs (AMD EPYC, Intel Xeon).", "r²SCAN optical spectrum in VASP, 4 runs (99 to 102 atoms): 573 to 1,189 s each on 16 vCPUs (AMD EPYC, Intel Xeon)."]}